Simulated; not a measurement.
{"formula": "C12H7BrCl2O3S", "space_group": "P-1", "property": "relaxed structure and formation energy", "method": {"name": "r²SCAN+rVV10", "program": "dft", "known_error": "On molecular and organic crystals with hydrogen in our tests, none with a Hubbard U, it put 14 formation energies 0.1 eV per atom below their measured enthalpies, and made volumes 5% too small, on average. Its competing phases and elements may have used any of our builds. Put on one zero, their energies agreed within 0.13 meV per atom in nine of ten, but about one magnetic run in fifty ended in another state."}, "notes": ["The hull is built from a list of measured and predicted phases of these elements, in the same method. Most of those were relaxed by a learned potential and then loosely by DFT, which in a few left the potential's cell as it was.", "The formation energy leaves out zero-point energy, which matters with so much hydrogen.", "The cohesive energy is relative to free atoms, and not to free molecules.", "An organic compound can lie far above the hull and still keep, since its bonds change only over high barriers.", "The groups are judged by their atoms' distances, and leave out bonds to metals.", "A label such as C1 counts that element's sites, in the structure's order.", "The formation energy is relative to graphite, H₂ molecules, O₂ molecules, orthorhombic S₈, solid Br₂ and Cl₂ molecules.", "Our list of phases has no other structure of this formula, so none was compared.", "In a crystal of molecules, the gap in r²SCAN+rVV10 was typically 35 to 45% narrower than by G₀W₀ in our tests."], "structure": {"cell": {"a": 7.178, "b": 8.354, "c": 10.984, "alpha": 95.35, "beta": 98.42, "gamma": 95.88}, "sites": [["C", "2i", 0.0009, 0.2246, 0.4715], ["C", "2i", 0.0283, 0.0937, 0.2729], ["C", "2i", 0.0813, 0.8329, 0.6491], ["C", "2i", 0.1884, 0.2086, 0.5172], ["C", "2i", 0.2166, 0.0786, 0.3181], ["C", "2i", 0.2294, 0.4611, 0.9575], ["C", "2i", 0.2296, 0.3028, 0.906], ["C", "2i", 0.2977, 0.135, 0.4395], ["C", "2i", 0.3064, 0.5123, 0.08], ["C", "2i", 0.3109, 0.1936, 0.9789], ["C", "2i", 0.3845, 0.4012, 0.1523], ["C", "2i", 0.3871, 0.2422, 0.1018], ["H", "2i", 0.0308, 0.9511, 0.8221], ["H", "2i", 0.1683, 0.2661, 0.8102], ["H", "2i", 0.2278, 0.8199, 0.6822], ["H", "2i", 0.2499, 0.2528, 0.6117], ["H", "2i", 0.305, 0.6362, 0.1182], ["H", "2i", 0.3176, 0.0702, 0.9413], ["H", "2i", 0.4444, 0.1227, 0.4736], ["O", "2i", 0.2305, 0.9009, 0.1134], ["O", "2i", 0.4786, 0.1368, 0.1741], ["O", "2i", 0.4972, 0.9083, 0.2873], ["S", "2i", 0.3534, 0.9858, 0.2192], ["Br", "2i", 0.1483, 0.6705, 0.4246], ["Cl", "2i", 0.1343, 0.5998, 0.8663], ["Cl", "2i", 0.4839, 0.4619, 0.3045]], "relaxed_in": "r²SCAN+rVV10", "before_relaxation": {"source": "a measured one from the Crystallography Open Database", "space_group": "P-1", "cell": {"a": 7.295, "b": 8.396, "c": 11.125, "alpha": 95.74, "beta": 98.64, "gamma": 96.23}, "sites": [["C", "2i", 0.0023, 0.2252, 0.4687], ["C", "2i", 0.0336, 0.0981, 0.2714], ["C", "2i", 0.076, 0.8301, 0.652], ["C", "2i", 0.1863, 0.2089, 0.5156], ["C", "2i", 0.2182, 0.0824, 0.3182], ["C", "2i", 0.2319, 0.4546, 0.9581], ["C", "2i", 0.2342, 0.2968, 0.9084], ["C", "2i", 0.2955, 0.1369, 0.4394], ["C", "2i", 0.3051, 0.509, 0.0797], ["C", "2i", 0.3138, 0.1899, 0.982], ["C", "2i", 0.3821, 0.4005, 0.1525], ["C", "2i", 0.386, 0.2422, 0.1038], ["H", "2i", 0.011, 0.942, 0.811], ["H", "2i", 0.184, 0.259, 0.826], ["H", "2i", 0.202, 0.819, 0.682], ["H", "2i", 0.234, 0.247, 0.595], ["H", "2i", 0.299, 0.613, 0.111], ["H", "2i", 0.323, 0.081, 0.95], ["H", "2i", 0.425, 0.127, 0.467], ["O", "2i", 0.2355, 0.9023, 0.1176], ["O", "2i", 0.4774, 0.1389, 0.1781], ["O", "2i", 0.4956, 0.9148, 0.291], ["S", "2i", 0.3551, 0.9899, 0.222], ["Br", "2i", 0.147, 0.6744, 0.4289], ["Cl", "2i", 0.1371, 0.5899, 0.8657], ["Cl", "2i", 0.4777, 0.465, 0.3038]]}}, "values": {"formation_energy_eV_per_atom": -0.19, "energy_above_hull_meV_per_atom": 291, "cohesive_energy_eV_per_atom": 4.98, "band_gap_eV": 3.53, "gap_is_direct": false, "least_direct_gap_eV": 3.54, "density_g_per_cm3": 1.97, "volume_Å3_per_atom": 12.39, "magnetic_order": "none", "covalent_groups_of_non_metals_per_formula_unit": {"C12H7BrCl2O3S": 1}, "dimensions_of_bonding": 0, "is_polar": false, "nearest_neighbours_Å": {"C–H": 1.08, "C–C": 1.39, "C–O": 1.39, "O–S": 1.43, "C–Cl": 1.73, "C–Br": 1.89}, "neighbours": {"C1": "2 C at 1.39 Å (122° apart) and 1 Br at 1.89 Å", "C2, C3, C4, C7, C8, C9 and C10": "1 H at 1.08 Å and 2 C at 1.39 Å (C–C–C 119 to 120°)", "C5": "2 C at 1.39 Å (122° apart) and 1 S at 1.75 Å", "C6 and C11": "2 C at 1.39 Å (120 to 122° apart) and 1 Cl at 1.73 Å", "C12": "2 C at 1.39 Å and 1 O at 1.39 Å", "H1, H2, H3, H4, H5, H6 and H7": "1 C at 1.08 Å", "O1 and O3": "1 S at 1.43 Å", "O2": "1 C at 1.39 Å and 1 S at 1.63 Å (C–O–S 119°)", "S": "3 O (2 at 1.43 and 1 at 1.63 Å, the nearest two 121° apart) and 1 C at 1.75 Å", "Br": "1 C at 1.89 Å", "Cl1 and Cl2": "1 C at 1.73 Å"}, "lowest_mixture_of_other_formulas": [{"formula": "C", "share_of_atoms": 0.449}, {"formula": "(H3O)Cl", "space_group": "R3m", "share_of_atoms": 0.385, "formation_energy_eV_per_atom": -0.969, "structure_is_from": "the Materials Project"}, {"formula": "(H3O)Br", "space_group": "R3m", "share_of_atoms": 0.064, "formation_energy_eV_per_atom": -0.827, "structure_is_from": "the Materials Project"}, {"formula": "S2Br2", "space_group": "Aea2", "share_of_atoms": 0.051, "formation_energy_eV_per_atom": -0.05, "structure_is_from": "the Materials Project"}, {"formula": "CO2", "space_group": "Pa-3", "share_of_atoms": 0.038, "formation_energy_eV_per_atom": -1.384, "structure_is_from": "the Materials Project"}, {"formula": "S", "share_of_atoms": 0.013}], "energy_above_that_mixture_meV_per_atom": 291}, "measured": ["Measured at 90 K: a = 7.295 Å, b = 8.396 Å, c = 11.125 Å, α = 95.74°, β = 98.64° and γ = 96.23° (Vembu and Fronczek, Acta Crystallographica E, 2009; COD 2223956). The relaxed volume is 3.1% smaller. In the measured cell, the relaxed fractional coordinates put every atom but H within 0.09 Å of its measured place, and every H within 0.22 Å. A measured place of H is often rough, above all where it was found with X-rays, which hardly see H and put it too near the atom that it is bonded to."], "notes_on_the_results": {"notes": ["DFT reaches this structure both by itself and after a learned potential has taken the relaxation's first steps. No distortion of lower symmetry was looked for, except any that an order of spins or orbitals brings, so the crystal may be unstable against one.", "The strongest bonds, judged by their lengths, form separate C₁₂H₇O₃SBrCl₂ groups, and the shortest contact between those is H–O at 2.33 Å. Between atoms other than H it is C–O at 3.18 Å.", "No moments survive from a start with parallel spins.", "The band gap is indirect, from the zone-boundary point k = (0.5, −0.5, 0) to the zone-boundary point k = (0.5, 0, −0.5). The least direct gap lies at the zone-boundary point k = (0.5, 0, −0.5). Here k is in the reciprocal axes of the conventional cell."]}, "run_times": {"relaxation_and_ground_state": ["The learned potential PET-MAD, first guess at the structure, which DFT may not use (52 atoms): 42 s on 4 vCPUs (AMD EPYC).", "r²SCAN+rVV10 single point, 2 runs (52 atoms, 18 k-points, spin-polarised): 13 to 31 s each on 16 vCPUs.", "r²SCAN+rVV10 relaxation, 4 runs (52 atoms): from 11 s (18 k-points, 2 steps) to 34 s (18 k-points, 15 steps) on 16 vCPUs (AMD EPYC), summing to 86 s.", "r²SCAN+rVV10 single point with band energies, 2 runs (52 atoms, 18 k-points): 10 s (bands at 29 k-points) and 52 s (bands at 96 k-points) on 16 vCPUs.", "Together these used 54 vCPU-minutes."]}}